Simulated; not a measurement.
{"material": "amorphous Zn₆₈Zr₂₁Ga₁₁ oxide", "family": "amorphous oxide semiconductors", "design": {"base": "Zn", "second": "Ga", "second_percent": 11, "third": "Zr", "third_percent": 21, "fourth": null, "fourth_percent": 0}, "nominal_atomic_percent": {"Ga": 4.86, "O": 55.85, "Zn": 30.02, "Zr": 9.27}, "method": "One cell of this glass, which learned potentials quenched from the melt and DFT then relaxed. One cell's values scatter about the glass's. Springs kept the hot anions from pairing. So fast a quench leaves more disorder than a real glass has, and the composition may really crystallise or unmix. VASP then calculated the cells in r²SCAN+rVV10 at one k-point, without spin. A cell counts as relaxed if no force is over 0.15 eV/Å. A learned potential proposes how the ions follow a strain or a field, and directions in which it slides are pinned. That can leave one cell's modulus a fifth too high. The moduli are Voigt's averages, an upper bound. Neighbours are counted within 1.32 times the cation's usual distance to its three nearest anions, and their means are over the cations. The mean bond length averages each kind of bond's median. The formation energy is from the elements' crystals and molecules, whose runs had their own cutoff and k-meshes, with no correction. The electrons' responses are plain r²SCAN's. The spectrum is of independent electrons on a finer mesh, with the empty bands raised by HSE06's shift. Tauc's line is fitted where α is 30,000 to 200,000 per cm, and no gap is given where it ends well below the cells' lowest transitions. The index is at 633 nm, from ε∞ in a finite field, with that spectrum's dispersion.", "check_against_measurements": {"summary": "Against measurements on dense films and bulk glasses of oxides and oxynitrides, this method's mean error, and its root-mean-square error in a change, were: density 1% low and 5% (45 cases); Young's modulus 18% low and 21% (29 cases); index 1% high and 3% (34 cases); dielectric constant κ 3% low and 37% (76 cases); Tauc gap 13% low and 23% (31 cases, and 1 with no value). Over amorphous materials of all sorts, they were 1% high and 2% for 50 bond lengths, and 1% high and 13% for 53 coordination numbers. No formation energy or thermal conductivity was compared.", "properties": {"density": {"bar": "met", "least_change_taken_as_resolved": "12%"}, "Young's modulus": {"bar": "missed, with an error in a change of 21% (23% among films), against a bar of 11% and 64% for predicting no change", "least_change_taken_as_resolved": "26%"}, "refractive index": {"bar": "missed, with an error in a change of 4.1% among films, against a bar of 3.5% and 19% for predicting no change", "least_change_taken_as_resolved": "7%"}, "dielectric constant κ": {"bar": "missed, with an error in a change of 37% (45% among films), against a bar of 15% and 90% for predicting no change", "least_change_taken_as_resolved": "57%"}, "mean bond length": {"bar": "missed, with an error in a change of 2.7% among films, against a bar of 2% and 22% for predicting no change", "least_change_taken_as_resolved": "4%"}, "mean coordination number": {"bar": "missed, with an error in a change of 13% (15% among films), against a bar of 10% and 69% for predicting no change", "least_change_taken_as_resolved": "17%"}}}, "atoms_in_the_cell": {"Ga": 6, "O": 58, "Zn": 31, "Zr": 9}, "density_g_per_cm3": 5.397, "youngs_modulus_gpa": 96.606, "mean_coordination": 4.543, "mean_bond_length_angstrom": 2.004, "formation_energy_ev_per_atom": -2.144, "bulk_modulus_gpa": 99.435, "shear_modulus_gpa": 36.099, "failures": [], "structure_from_the_learned_potential": {"cubic_cell_side_angstrom": 10.927, "positions_angstrom": {"Ga": [[10.661, 2.795, 2.008], [3.882, 5.123, 8.958], [8.797, 10.805, 7.489], [9.135, 1.556, 10.183], [0.941, 3.445, 9.937], [10.736, 8.526, 2.371]], "O": [[6.487, 4.866, 0.396], [8.578, 0.052, 3.805], [3.873, 10.171, 7.92], [3.832, 5.062, 2.605], [2.85, 1.812, 2.732], [8.917, 10.86, 9.343], [1.082, 10.865, 8.729], [0.57, 5.261, 9.839], [3.912, 7.965, 2.713], [4.547, 1.746, 6.872], [8.909, 3.515, 2.211], [1.95, 1.248, 6.04], [5.135, 9.642, 5.63], [7.078, 10.651, 0.676], [7.785, 5.97, 6.368], [5.422, 2.551, 1.496], [4.532, 10.59, 1.862], [6.589, 8.765, 3.326], [7.587, 2.511, 10.392], [9.653, 9.361, 1.105], [9.92, 1.003, 6.609], [7.448, 3.281, 7.629], [7.798, 8.546, 5.69], [9.235, 6.156, 1.122], [3.966, 8.414, 10.357], [10.375, 2.522, 9.238], [2.936, 10.355, 4.244], [2.758, 5.667, 7.649], [4.854, 3.533, 9.211], [2.432, 4.069, 4.964], [10.326, 6.442, 7.177], [10.911, 3.51, 6.745], [0.677, 4.388, 2.64], [9.745, 9.234, 7.221], [9.361, 7.983, 9.491], [1.996, 10.431, 0.551], [1.688, 6.88, 4.637], [0.706, 10.083, 2.863], [6.87, 8.548, 8.442], [9.862, 5.051, 4.797], [4.699, 6.54, 5.325], [3.35, 5.44, 10.676], [6.013, 1.169, 4.389], [5.524, 4.002, 5.463], [9.818, 1.267, 1.001], [1.169, 2.684, 0.655], [2.105, 2.793, 8.657], [7.065, 5.777, 3.303], [6.765, 7.878, 0.375], [7.156, 0.249, 6.733], [9.856, 7.463, 3.589], [0.06, 2.048, 3.747], [8.271, 2.997, 5.261], [8.52, 5.275, 8.948], [1.447, 8.091, 9.308], [3.907, 0.815, 10.26], [5.596, 5.914, 8.587], [1.395, 7.678, 1.634]], "Zn": [[4.768, 8.217, 4.411], [5.559, 0.857, 0.388], [2.885, 5.88, 5.736], [0.175, 10.749, 0.943], [3.277, 2.806, 5.978], [10.851, 9.276, 8.816], [2.68, 1.424, 0.782], [4.601, 4.422, 0.914], [3.536, 10.81, 6.06], [8.231, 4.314, 3.855], [2.509, 3.688, 2.962], [5.239, 5.224, 3.924], [2.509, 6.552, 2.916], [10.239, 5.681, 2.712], [10.846, 6.778, 5.266], [7.89, 7.393, 4.108], [8.131, 9.257, 10.535], [4.727, 1.352, 2.995], [3.899, 1.921, 8.703], [0.488, 3.782, 4.81], [1.106, 6.438, 8.192], [5.703, 9.697, 7.496], [7.263, 3.152, 1.343], [5.636, 7.593, 9.726], [1.514, 0.781, 4.052], [5.85, 9.148, 1.544], [8.513, 10.876, 1.935], [9.443, 1.451, 4.766], [5.878, 5.725, 6.61], [7.255, 6.346, 1.417], [2.437, 7.156, 10.886]], "Zr": [[2.811, 9.881, 9.558], [6.952, 10.197, 4.734], [0.667, 1.639, 7.566], [6.399, 2.317, 6.052], [9.11, 4.391, 6.799], [6.789, 4.119, 9.395], [2.795, 9.592, 2.42], [8.455, 7.664, 7.413], [9.763, 6.19, 10.193]]}}, "structure_relaxed_by_dft": {"cubic_cell_side_angstrom": 10.887, "positions_angstrom": {"Ga": [[10.633, 2.792, 1.992], [3.859, 5.075, 8.906], [8.787, 10.749, 7.438], [9.1, 1.554, 10.133], [0.961, 3.451, 9.901], [10.67, 8.512, 2.371]], "O": [[6.468, 4.848, 0.399], [8.562, 0.041, 3.782], [3.87, 10.125, 7.903], [3.812, 5.032, 2.586], [2.829, 1.775, 2.739], [8.922, 10.806, 9.297], [1.086, 10.835, 8.697], [0.573, 5.263, 9.81], [3.895, 7.914, 2.674], [4.544, 1.712, 6.835], [8.877, 3.503, 2.203], [1.963, 1.26, 6.008], [5.122, 9.616, 5.606], [7.048, 10.606, 0.659], [7.756, 5.936, 6.333], [5.387, 2.546, 1.495], [4.503, 10.551, 1.864], [6.567, 8.722, 3.302], [7.528, 2.472, 10.358], [9.611, 9.331, 1.074], [9.903, 1.003, 6.564], [7.462, 3.245, 7.622], [7.752, 8.52, 5.699], [9.196, 6.149, 1.151], [3.937, 8.363, 10.356], [10.332, 2.549, 9.195], [2.908, 10.258, 4.249], [2.742, 5.654, 7.605], [4.853, 3.499, 9.149], [2.44, 4.067, 4.928], [10.278, 6.412, 7.159], [0.017, 3.51, 6.72], [0.691, 4.401, 2.597], [9.727, 9.173, 7.169], [9.324, 7.964, 9.454], [1.996, 10.393, 0.548], [1.666, 6.889, 4.619], [0.691, 10.076, 2.846], [6.855, 8.539, 8.447], [9.83, 5.039, 4.778], [4.677, 6.535, 5.295], [3.318, 5.384, 10.628], [6.015, 1.174, 4.366], [5.477, 3.985, 5.481], [9.784, 1.272, 0.99], [1.189, 2.662, 0.65], [2.124, 2.799, 8.613], [7.02, 5.745, 3.308], [6.729, 7.841, 0.367], [7.132, 0.249, 6.711], [9.796, 7.463, 3.606], [0.076, 2.063, 3.731], [8.249, 2.989, 5.25], [8.483, 5.295, 8.924], [1.433, 8.063, 9.288], [3.905, 0.794, 10.218], [5.576, 5.891, 8.552], [1.367, 7.653, 1.633]], "Zn": [[4.723, 8.207, 4.382], [5.557, 0.866, 0.368], [2.869, 5.875, 5.7], [0.174, 10.714, 0.917], [3.3, 2.815, 5.944], [10.797, 9.259, 8.802], [2.702, 1.415, 0.784], [4.578, 4.394, 0.903], [3.513, 10.752, 6.046], [8.194, 4.297, 3.844], [2.499, 3.653, 2.933], [5.198, 5.187, 3.916], [2.481, 6.505, 2.899], [10.204, 5.679, 2.738], [10.786, 6.795, 5.261], [7.836, 7.342, 4.136], [8.066, 9.221, 10.464], [4.711, 1.34, 2.995], [3.898, 1.88, 8.657], [0.505, 3.784, 4.793], [1.102, 6.431, 8.158], [5.702, 9.684, 7.47], [7.231, 3.145, 1.348], [5.594, 7.548, 9.693], [1.494, 0.747, 4.053], [5.795, 9.1, 1.522], [8.482, 10.839, 1.912], [9.417, 1.456, 4.721], [5.841, 5.716, 6.582], [7.214, 6.336, 1.435], [2.409, 7.1, 10.86]], "Zr": [[2.795, 9.828, 9.528], [6.927, 10.153, 4.696], [0.679, 1.645, 7.531], [6.397, 2.296, 6.051], [9.094, 4.377, 6.791], [6.775, 4.107, 9.365], [2.774, 9.544, 2.405], [8.419, 7.621, 7.406], [9.735, 6.191, 10.188]]}}, "run_times": ["melt and quench on the learned potential PET-MAD-S 1.6 (with VASP's single points, to correct its pressure), 6 runs (97 to 104 atoms): 2,493 to 7,814 s each on 16 vCPUs (AMD EPYC, Intel Xeon).", "r²SCAN+rVV10 relaxation in VASP, 6 runs (97 to 104 atoms): 704 to 1,360 s each on 16 vCPUs (AMD EPYC, Intel Xeon).", "r²SCAN response to a field in VASP, 4 runs (97 to 104 atoms): 1,463 to 6,322 s each on 16 vCPUs (AMD EPYC, Intel Xeon).", "r²SCAN+rVV10 force constants in VASP, 4 runs (97 to 104 atoms): 1,080 to 1,507 s each on 16 vCPUs (AMD EPYC, Intel Xeon).", "r²SCAN+rVV10 elastic constants in VASP, 6 runs (97 to 104 atoms): 1,580 to 2,909 s each on 16 vCPUs (AMD EPYC).", "HSE06 levels in VASP, 4 runs (97 to 104 atoms): 228 to 390 s each on 16 vCPUs (AMD EPYC, Intel Xeon).", "r²SCAN optical spectrum in VASP, 4 runs (97 to 104 atoms): 1,839 to 2,269 s each on 16 vCPUs (AMD EPYC, Intel Xeon)."]}